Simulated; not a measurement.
{"formula": "YCrAl11", "space_group": "C2/m", "property": "magnetic ground state among collinear orders", "method": {"name": "r²SCAN", "program": "dft", "known_error": "On metals of V to Ni other than oxides and halides in our tests, it told rightly whether a magnet has a net moment or is an antiferromagnet in 82 of 96, made strong magnets' net moments 14% too large on average, and gave moments to 13 of 22 that have no magnetic order. Its competing phases and elements may have used any of our builds. Put on one zero, their energies agreed within 0.13 meV per atom in nine of ten, but about one magnetic run in fifty ended in another state."}, "notes": ["The moments are spins alone, and a site's is that within a sphere whose radius is about 0.4 of its atom's shortest bond.", "A label such as Al1 counts that element's sites, in the structure's order.", "r²SCAN puts the magnetic metals Cr, Fe and Co too low in energy beside many of their compounds, so one that has been made can seem unstable, most of all where that element is among its competing phases.", "Plain r²SCAN's moments in the antiferromagnetic metals that we tested were about right where the measured ones are large, but 1 to 2 μB too high where those are about 2 μB or less. Plain r²SCAN also gives moments, small or large, to many metals that have no magnetic order."], "caution": "Some of these results are doubtful; see the notes after them.", "structure": {"cell": {"a": 5.204, "b": 12.764, "c": 7.03, "beta": 111.35}, "sites": [["Y", "2a", 0, 0, 0], ["Cr", "2d", 0, 0.5, 0.5], ["Al", "2c", 0, 0, 0.5], ["Al", "4e", 0.25, 0.25, 0], ["Al", "8j", 0.1065, 0.392, 0.2234], ["Al", "8j", 0.194, 0.1731, 0.3603]], "relaxed_in": "r²SCAN", "starting_structure": "a calculated one from the Alexandria database"}, "values": {"magnetic_order": "antiferromagnetic", "kind_of_order_is_decided_in_this_method": true, "net_moment_μB_per_formula_unit": 0.0, "site_moments_μB": {"Cr": [2.12, -2.12], "Al1": [0.05, -0.05]}, "list_of_orders": [{"order": "the ground state's order (spins opposed in none of the Cr–Cr pairs at 5.19 Å, all at 6.89 Å and none at 7.03 Å)", "energy_meV_per_magnetic_atom": -9.8}, {"order": "parallel spins", "energy_meV_per_magnetic_atom": 0}, {"order": "spins opposed in none of the Cr–Cr pairs at 5.19 Å, none at 6.89 Å and all at 7.03 Å", "energy_meV_per_magnetic_atom": 1.1}, {"order": "spins opposed in all of the Cr–Cr pairs at 5.19 Å, half at 6.89 Å and all at 7.03 Å", "energy_meV_per_magnetic_atom": 30}]}, "ground_state": {"method": "r²SCAN", "program": "dft", "energy_above_hull_meV_per_atom": 48}, "notes_on_the_results": {"notes": ["By their coarse meshes of k-points, the list's energies can be several meV off.", "Spins are parallel out to 5.20 Å, and opposed in all of the Cr–Cr pairs at 6.89 Å and in none at 7.03 Å. The spins form alternating (010) layers, 6.4 Å apart.", "This is the lowest state found from 11 collinear starts. The list's distances and energies, per Cr, are from rougher runs with fewer k-points, on the structure relaxed from parallel spins. With the two compared states relaxed and with the full k-points, this state lies 12.1 meV per Cr below parallel spins. The list leaves out further states, from +33 up."]}}